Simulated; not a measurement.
{"formula": "TlAgPuCl6", "space_group": "P-31c", "property": "refractive index and optical absorption", "method": {"name": "r²SCAN+rVV10 by independent particles, moved to HSE06's gap, without excitons, local fields, phonons or spin–orbit coupling", "program": "dft", "known_error": "We have no test on magnets, and in our tests on 54 other crystals with direct gaps over 1.2 eV, it missed the refractive index measured below the gap by 3% on average."}, "notes": ["Spin–orbit coupling, which is left out, splits a partly filled f shell, and may change the gap and this spectrum markedly.", "The onsets share the error of HSE06's gap. We have no test on such magnets, and in our tests on four magnetic dioxides of actinides HSE06 missed the measured gap by 0.3 eV on average.", "Coordinates of k are in the reciprocal axes of the conventional cell.", "The remaining notes are on the crystal's structure and ground state.", "A partly filled 5f shell has several states in r²SCAN, and a calculation can end in one that is up to 0.1 eV per atom above the lowest, with another gap and another ranking of the magnetic orders.", "r²SCAN puts the filled 5f levels of plutonium too high and the empty ones too low, so the real gap may be much wider than r²SCAN's, as it was by 1.5 to 2 eV in our tests of three dioxides.", "r²SCAN+rVV10 can choose the wrong magnetic order, or give one to a crystal that really has none."], "caution": "Some of these results are doubtful; see the notes after them.", "values": {"refractive_index_at_long_wavelengths": 1.99, "electronic_permittivity": 3.94, "refractive_index_at_589_nm": 1.89, "refractive_index_at_589_nm_by_polarisation": {"across c": 1.88, "along c": 1.95}, "birefringence_at_long_wavelengths": 0.085, "birefringence_at_589_nm": 0.151, "abbe_number": null, "onset_of_direct_absorption_at_1_per_μm_eV": 1.55, "onset_above_band_gap_eV": 0.03, "onset_of_direct_absorption_at_10_per_μm_eV": 2.07, "direct_absorption_at_589_nm_per_μm": 10, "efficiency_of_an_ideal_solar_cell_0.5_μm_thick_by_direct_absorption_percent": 29.9}, "structure": {"cell": {"a": 6.878, "c": 13.434}, "sites": [["Tl", "2b", 0, 0, 0], ["Ag", "2c", "1/3", "2/3", 0.25], ["Pu", "2d", "2/3", "1/3", 0.25], ["Cl", "12i", 0.0124, 0.3704, 0.6368]], "relaxed_in": "r²SCAN+rVV10", "starting_structure": "a calculated one from the Alexandria database"}, "ground_state": {"method": "r²SCAN+rVV10", "program": "dft", "energy_above_hull_meV_per_atom": 32, "magnetic_order": "antiferromagnetic", "kind_of_order_is_decided_in_this_method": false}, "notes_on_the_results": {"notes": ["Every transition is moved up by 0.99 eV, which makes the least direct gap 1.53 eV, as in HSE06. That is also its band gap, to within 0.02 eV.", "The transition across r²SCAN+rVV10's least direct gap, at a point near k = (0.32, 0.31, 0.48), is forbidden or nearly so: its Kane energy 2|p|²/m is under 0.01 eV. No transition at that point up to 3.0 eV higher has a mean Kane energy of 1 eV.", "Some polarisation reaches 1 per μm at 1.54 eV, and at 1.64 eV all of them do, a spread of 0.11 eV. By axis, it is first reached at 1.54 eV across c and 1.61 eV along c.", "Up to 9 eV, the mean ε₂, smoothed by 0.1 eV, has 6 peaks, of which the lowest in energy and the most prominent are 1.5 at 2.1 eV, 2.2 at 5.5 eV, 3.4 at 6.7 eV and 3.5 at 7.7 eV.", "Light of 589 nm lies above the direct gap, so the index there is the real part of a complex one, which we haven't tested and which can change fast with the wavelength. The mean index doesn't rise from 656 nm to 486, where it is 2.09 and 2.03, so it has no Abbe number.", "Sunlight (AM1.5G) offers 28.3 mA/cm² above the band gap of 1.52 eV, of which a film 500 nm thick on a mirror, with no reflection at its front, absorbs 26.6. With only the radiative loss of a perfect absorber with that gap, a film's efficiency would be 29.9%. That is as uncertain as the absorption near the edge.", "The shift exceeds the gap that it corrects, so the strength of the absorption near the edge is uncertain. Where that absorption is strong, the index is uncertain too, even at long wavelengths. In a magnet one shift for all transitions is crude, and those within an ion's own shell, which colour many such crystals, are missing. Its magnetic order, with its orbitals, has less symmetry than the given structure, and so adds to any difference between polarisations. Domains, or warmth, would average that part out. With Tl and Pu, spin–orbit coupling could lower the edge by anything from almost nothing to about 1.2 eV, and no value from this spectrum is corrected for that. If p, d or f levels of Tl and Pu form a band edge, spin–orbit coupling mixes them, which can brighten a weak or forbidden transition, though not one that parity forbids, and can shrink the spread between polarisations. r²SCAN+rVV10 misplaces the f levels of Pu, so the transitions from or to them are unreliable.", "The order of its spins splits polarisations that the given structure makes alike, so the spread of the onsets is unsure, and the birefringence may owe something to that order.", "The remaining notes are on the crystal's structure and ground state.", "The ground state's moments on plutonium are the spins alone, without the orbital moments that spin–orbit coupling brings. The real moments on plutonium, and their order, may be quite different, or they may vanish.", "The magnetic order is undecided, since the lowest states are too close to rank with confidence.", "A distortion to a lower symmetry strains the crystal by up to 1.7% and shifts atoms by up to 0.05 Å, which is averaged out in the structure that is given."]}, "run_times": {"this_property": ["HSE06 single point with band energies (18 atoms, 18 k-points, bands at 6 k-points, spin-polarised): 13 min on 16 vCPUs (AMD EPYC).", "HSE06 single point with band energies (18 atoms, 18 k-points, bands at 6 k-points, spin-polarised): 12 min on 32 vCPUs (Intel Xeon).", "PBEsol+U single point, 2 runs (18 atoms, 9 k-points, spin-polarised): 39 to 67 s each on 4 vCPUs (Intel Xeon).", "PBEsol+U search for the lowest filling of the orbitals (18 atoms, 9 k-points, spin-polarised, light settings): 2.5 min on 4 vCPUs (Intel Xeon).", "r²SCAN+rVV10 single point with independent-particle optics, 2 runs (18 atoms, 75 k-points, spin-polarised): 4.4 min (1 k-point for the optics, 53 empty bands) and 10 min (120 empty bands, k·p interpolation between the k-points) on 16 vCPUs.", "Together these used 14 vCPU-hours."]}}